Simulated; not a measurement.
{"material": "amorphous Nb₀.₆Zr₀.₄O₂.₃ on GaN", "family": "amorphous insulators on GaN and silicon carbide", "design": {"channel": "GaN", "host": "Nb", "guest": "Zr", "share": 0.4, "nitrogen": 0}, "what": "one periodic stack of amorphous Nb₀.₆Zr₀.₄O₂.₃ and GaN(0001), with two interfaces", "formula": "Ga120Nb18Zr12H18N120O78", "method": "Quenched from the melt with the learned potential PET-MAD, and partly relaxed in r²SCAN with the channel's inner planes held. The barriers use this stack's line-up, HSE06 edges for the channel, and dielectric-dependent PBE0 edges for the vibrating glass. The channel is two mirrored halves, whose backs are capped with hydrogen and face each other across a gap.", "check_against_measurements": {"summary": "Barriers for holes were compared with 18 photoemission values from three groups, mostly of simple oxides on GaN. A change of insulator within one group's values was 0.63 eV off, against 1.03 eV for predicting no change, but among the metal oxides alone it was hardly better than predicting no change. Barriers for electrons failed the same check (1.6 eV off, no better than no change), and oxynitrides, the interface's own dipole and the other properties are unchecked.", "properties": {"barrier for holes": {"bar": "missed, with an error in a change of 0.63 eV, where 0.5 was allowed and predicting no change gives 1.03", "least_change_taken_as_resolved": "0.65 eV"}}, "failed": {"barrier for electrons": "an error in a change of 1.63 eV, against a bar of 0.50 and 1.60 for predicting no change"}}, "known_limit": "Against 12 measured cases on GaN and SiC, ten of this method's conduction edges were within about 0.8 eV, as often high as low. MgO's was about 3 eV too low, and that of an oxide of Al and Ti 1.5 eV too high. So a change in the barrier for electrons between insulators was no better than predicting none.", "caveats": ["By our own rule, a cell is partly crystallised if its cations' strongest Bragg peak is over half a perfect crystal's. Glassy ones have 0.15 to 0.4 of it, and some lie between.", "The hybrid's gaps of these glasses can miss those of real films by about 2 eV either way. Silica's is 9.9 eV against a measured 8.9 (Afanas'ev and Stesmans, 2000), and MgO's barriers on GaN are 2.3 eV for holes and 0.1 for electrons, against a measured 1.2 and 2.8 (Supardan and colleagues, 2019)."], "quench_ps": 13.8, "partly_crystallised": false, "strongest_bragg_peak_of_the_cations": 0.295, "barriers_ev": {"electrons": 0.691, "holes": 1.331}, "r2scan_gap_at_one_k_point_ev": 2.068, "largest_force_left_ev_angstrom": 0.046, "structure_from_learned_potential": {"lattice_angstrom": [[9.567, 5.524, 0.0], [-9.567, 5.524, 0.0], [0.0, 0.0, 46.973]], "sites_fractional": [["Ga", 0.0088, 0.5059, 0.5973], ["Ga", 0.1702, 0.835, 0.5964], ["Ga", 0.0037, 0.0053, 0.5964], ["Ga", 0.1732, 0.3403, 0.5959], ["Ga", 0.3395, 0.6706, 0.5968], ["Ga", 0.3386, 0.1703, 0.597], ["Ga", 0.5075, 0.5048, 0.5967], ["Ga", 0.6709, 0.8369, 0.5965], ["Ga", 0.5043, 0.003, 0.5965], ["Ga", 0.6689, 0.3364, 0.5973], ["Ga", 0.8379, 0.6729, 0.5976], ["Ga", 0.8391, 0.1722, 0.5968], ["N", 0.1721, 0.6699, 0.583], ["N", 0.3352, 0.001, 0.5834], ["N", 0.1715, 0.171, 0.5838], ["N", 0.3411, 0.5041, 0.5832], ["N", 0.5048, 0.8368, 0.5835], ["N", 0.505, 0.3368, 0.583], ["N", 0.6732, 0.6716, 0.5829], ["N", 0.8372, 0.0055, 0.5832], ["N", 0.6722, 0.1722, 0.5835], ["N", 0.8385, 0.5046, 0.5851], ["N", 0.0037, 0.838, 0.5838], ["N", 0.0056, 0.3395, 0.583], ["Ga", 0.1672, 0.6668, 0.5418], ["Ga", 0.3334, 0.0, 0.542], ["Ga", 0.1675, 0.1672, 0.5421], ["Ga", 0.3346, 0.5006, 0.5419], ["Ga", 0.5006, 0.8337, 0.542], ["Ga", 0.5007, 0.3338, 0.5419], ["Ga", 0.6675, 0.6671, 0.5418], ["Ga", 0.8336, 0.0008, 0.5419], ["Ga", 0.6676, 0.1677, 0.5421], ["Ga", 0.834, 0.5006, 0.5427], ["Ga", 0.0001, 0.8337, 0.5421], ["Ga", 0.0005, 0.3342, 0.5418], ["N", 0.0, 0.5, 0.5284], ["N", 0.1667, 0.8333, 0.5284], ["N", 0.0, 0.0, 0.5284], ["N", 0.1667, 0.3333, 0.5284], ["N", 0.3333, 0.6667, 0.5284], ["N", 0.3333, 0.1667, 0.5284], ["N", 0.5, 0.5, 0.5284], ["N", 0.6667, 0.8333, 0.5284], ["N", 0.5, 0.0, 0.5284], ["N", 0.6667, 0.3333, 0.5284], ["N", 0.8333, 0.6667, 0.5284], ["N", 0.8333, 0.1667, 0.5284], ["Ga", 0.0, 0.5, 0.4867], ["Ga", 0.1667, 0.8333, 0.4867], ["Ga", 0.0, 0.0, 0.4867], ["Ga", 0.1667, 0.3333, 0.4867], ["Ga", 0.3333, 0.6667, 0.4867], ["Ga", 0.3333, 0.1667, 0.4867], ["Ga", 0.5, 0.5, 0.4867], ["Ga", 0.6667, 0.8333, 0.4867], ["Ga", 0.5, 0.0, 0.4867], ["Ga", 0.6667, 0.3333, 0.4867], ["Ga", 0.8333, 0.6667, 0.4867], ["Ga", 0.8333, 0.1667, 0.4867], ["N", 0.1667, 0.6667, 0.4731], ["N", 0.3333, 1.0, 0.4731], ["N", 0.1667, 0.1667, 0.4731], ["N", 0.3333, 0.5, 0.4731], ["N", 0.5, 0.8333, 0.4731], ["N", 0.5, 0.3333, 0.4731], ["N", 0.6667, 0.6667, 0.4731], ["N", 0.8333, 1.0, 0.4731], ["N", 0.6667, 0.1667, 0.4731], ["N", 0.8333, 0.5, 0.4731], ["N", 0.0, 0.8333, 0.4731], ["N", 1.0, 0.3333, 0.4731], ["Ga", 0.1667, 0.6667, 0.4314], ["Ga", 0.3333, 1.0, 0.4314], ["Ga", 0.1667, 0.1667, 0.4314], ["Ga", 0.3333, 0.5, 0.4314], ["Ga", 0.5, 0.8333, 0.4314], ["Ga", 0.5, 0.3333, 0.4314], ["Ga", 0.6667, 0.6667, 0.4314], ["Ga", 0.8333, 1.0, 0.4314], ["Ga", 0.6667, 0.1667, 0.4314], ["Ga", 0.8333, 0.5, 0.4314], ["Ga", 0.0, 0.8333, 0.4314], ["Ga", 1.0, 0.3333, 0.4314], ["N", 0.0, 0.5, 0.4178], ["N", 0.1667, 0.8333, 0.4178], ["N", 0.0, 0.0, 0.4178], ["N", 0.1667, 0.3333, 0.4178], ["N", 0.3333, 0.6667, 0.4178], ["N", 0.3333, 0.1667, 0.4178], ["N", 0.5, 0.5, 0.4178], ["N", 0.6667, 0.8333, 0.4178], ["N", 0.5, 0.0, 0.4178], ["N", 0.6667, 0.3333, 0.4178], ["N", 0.8333, 0.6667, 0.4178], ["N", 0.8333, 0.1667, 0.4178], ["Ga", 0.0, 0.5, 0.3761], ["Ga", 0.1667, 0.8333, 0.3761], ["Ga", 0.0, 0.0, 0.3761], ["Ga", 0.1667, 0.3333, 0.3761], ["Ga", 0.3333, 0.6667, 0.3761], ["Ga", 0.3333, 0.1667, 0.3761], ["Ga", 0.5, 0.5, 0.3761], ["Ga", 0.6667, 0.8333, 0.3761], ["Ga", 0.5, 0.0, 0.3761], ["Ga", 0.6667, 0.3333, 0.3761], ["Ga", 0.8333, 0.6667, 0.3761], ["Ga", 0.8333, 0.1667, 0.3761], ["N", 0.1667, 0.6667, 0.3625], ["N", 0.3333, 1.0, 0.3625], ["N", 0.1667, 0.1667, 0.3625], ["N", 0.3333, 0.5, 0.3625], ["N", 0.5, 0.8333, 0.3625], ["N", 0.5, 0.3333, 0.3625], ["N", 0.6667, 0.6667, 0.3625], ["N", 0.8333, 1.0, 0.3625], ["N", 0.6667, 0.1667, 0.3625], ["N", 0.8333, 0.5, 0.3625], ["N", 0.0, 0.8333, 0.3625], ["N", 1.0, 0.3333, 0.3625], ["H", 0.3333, 1.0, 0.3408], ["H", 0.1667, 0.1667, 0.3408], ["H", 0.3333, 0.5, 0.3408], ["H", 0.5, 0.8333, 0.3408], ["H", 0.6667, 0.6667, 0.3408], ["H", 0.6667, 0.1667, 0.3408], ["H", 0.8333, 0.5, 0.3408], ["H", 0.0, 0.8333, 0.3408], ["H", 1.0, 0.3333, 0.3408], ["Ga", 0.9985, 0.5036, 0.0014], ["Ga", 0.1599, 0.8352, 0.9996], ["Ga", 0.9963, 0.0031, 0.0003], ["Ga", 0.1699, 0.3432, 0.998], ["Ga", 0.3313, 0.6756, 0.9994], ["Ga", 0.3378, 0.1765, 0.9968], ["Ga", 0.4994, 0.5077, 0.0007], ["Ga", 0.6651, 0.8391, 0.0009], ["Ga", 0.4991, 0.0055, 0.9992], ["Ga", 0.6658, 0.3372, 0.9999], ["Ga", 0.8308, 0.6667, 0.0014], ["Ga", 0.8316, 0.1705, 0.0007], ["N", 0.1624, 0.6714, 0.014], ["N", 0.3298, 0.0044, 0.0118], ["N", 0.1674, 0.1721, 0.0111], ["N", 0.3318, 0.5087, 0.0136], ["N", 0.4983, 0.8394, 0.0141], ["N", 0.5005, 0.3401, 0.0135], ["N", 0.6671, 0.6731, 0.0137], ["N", 0.8335, 0.0055, 0.0142], ["N", 0.664, 0.1697, 0.014], ["N", 0.8308, 0.501, 0.0146], ["N", 0.9974, 0.8374, 0.0142], ["N", 0.0016, 0.3358, 0.0133], ["Ga", 0.1664, 0.6675, 0.0553], ["Ga", 0.3331, 0.0009, 0.0542], ["Ga", 0.1675, 0.1678, 0.054], ["Ga", 0.3328, 0.5012, 0.0549], ["Ga", 0.4995, 0.8341, 0.0552], ["Ga", 0.5001, 0.3339, 0.0549], ["Ga", 0.6667, 0.6675, 0.0553], ["Ga", 0.8335, 0.0007, 0.0554], ["Ga", 0.6661, 0.1668, 0.0552], ["Ga", 0.8327, 0.4996, 0.0556], ["Ga", 0.0002, 0.8339, 0.0554], ["Ga", 0.0008, 0.3333, 0.0549], ["N", 0.0, 0.5, 0.0689], ["N", 0.1667, 0.8333, 0.0689], ["N", 0.0, 0.0, 0.0689], ["N", 0.1667, 0.3333, 0.0689], ["N", 0.3333, 0.6667, 0.0689], ["N", 0.3333, 0.1667, 0.0689], ["N", 0.5, 0.5, 0.0689], ["N", 0.6667, 0.8333, 0.0689], ["N", 0.5, 0.0, 0.0689], ["N", 0.6667, 0.3333, 0.0689], ["N", 0.8333, 0.6667, 0.0689], ["N", 0.8333, 0.1667, 0.0689], ["Ga", 0.0, 0.5, 0.1106], ["Ga", 0.1667, 0.8333, 0.1106], ["Ga", 0.0, 0.0, 0.1106], ["Ga", 0.1667, 0.3333, 0.1106], ["Ga", 0.3333, 0.6667, 0.1106], ["Ga", 0.3333, 0.1667, 0.1106], ["Ga", 0.5, 0.5, 0.1106], ["Ga", 0.6667, 0.8333, 0.1106], ["Ga", 0.5, 0.0, 0.1106], ["Ga", 0.6667, 0.3333, 0.1106], ["Ga", 0.8333, 0.6667, 0.1106], ["Ga", 0.8333, 0.1667, 0.1106], ["N", 0.1667, 0.6667, 0.1242], ["N", 0.3333, 1.0, 0.1242], ["N", 0.1667, 0.1667, 0.1242], ["N", 0.3333, 0.5, 0.1242], ["N", 0.5, 0.8333, 0.1242], ["N", 0.5, 0.3333, 0.1242], ["N", 0.6667, 0.6667, 0.1242], ["N", 0.8333, 1.0, 0.1242], ["N", 0.6667, 0.1667, 0.1242], ["N", 0.8333, 0.5, 0.1242], ["N", 0.0, 0.8333, 0.1242], ["N", 1.0, 0.3333, 0.1242], ["Ga", 0.1667, 0.6667, 0.1659], ["Ga", 0.3333, 1.0, 0.1659], ["Ga", 0.1667, 0.1667, 0.1659], ["Ga", 0.3333, 0.5, 0.1659], ["Ga", 0.5, 0.8333, 0.1659], ["Ga", 0.5, 0.3333, 0.1659], ["Ga", 0.6667, 0.6667, 0.1659], ["Ga", 0.8333, 1.0, 0.1659], ["Ga", 0.6667, 0.1667, 0.1659], ["Ga", 0.8333, 0.5, 0.1659], ["Ga", 0.0, 0.8333, 0.1659], ["Ga", 1.0, 0.3333, 0.1659], ["N", 0.0, 0.5, 0.1795], ["N", 0.1667, 0.8333, 0.1795], ["N", 0.0, 0.0, 0.1795], ["N", 0.1667, 0.3333, 0.1795], ["N", 0.3333, 0.6667, 0.1795], ["N", 0.3333, 0.1667, 0.1795], ["N", 0.5, 0.5, 0.1795], ["N", 0.6667, 0.8333, 0.1795], ["N", 0.5, 0.0, 0.1795], ["N", 0.6667, 0.3333, 0.1795], ["N", 0.8333, 0.6667, 0.1795], ["N", 0.8333, 0.1667, 0.1795], ["Ga", 0.0, 0.5, 0.2212], ["Ga", 0.1667, 0.8333, 0.2212], ["Ga", 0.0, 0.0, 0.2212], ["Ga", 0.1667, 0.3333, 0.2212], ["Ga", 0.3333, 0.6667, 0.2212], ["Ga", 0.3333, 0.1667, 0.2212], ["Ga", 0.5, 0.5, 0.2212], ["Ga", 0.6667, 0.8333, 0.2212], ["Ga", 0.5, 0.0, 0.2212], ["Ga", 0.6667, 0.3333, 0.2212], ["Ga", 0.8333, 0.6667, 0.2212], ["Ga", 0.8333, 0.1667, 0.2212], ["N", 0.1667, 0.6667, 0.2348], ["N", 0.3333, 1.0, 0.2348], ["N", 0.1667, 0.1667, 0.2348], ["N", 0.3333, 0.5, 0.2348], ["N", 0.5, 0.8333, 0.2348], ["N", 0.5, 0.3333, 0.2348], ["N", 0.6667, 0.6667, 0.2348], ["N", 0.8333, 1.0, 0.2348], ["N", 0.6667, 0.1667, 0.2348], ["N", 0.8333, 0.5, 0.2348], ["N", 0.0, 0.8333, 0.2348], ["N", 1.0, 0.3333, 0.2348], ["H", 0.3333, 1.0, 0.2565], ["H", 0.1667, 0.1667, 0.2565], ["H", 0.3333, 0.5, 0.2565], ["H", 0.5, 0.8333, 0.2565], ["H", 0.6667, 0.6667, 0.2565], ["H", 0.6667, 0.1667, 0.2565], ["H", 0.8333, 0.5, 0.2565], ["H", 0.0, 0.8333, 0.2565], ["H", 1.0, 0.3333, 0.2565], ["O", 0.4955, 0.0221, 0.9589], ["O", 0.8503, 0.6665, 0.9625], ["O", 0.6586, 0.5994, 0.7504], ["Nb", 0.0122, 0.3566, 0.7821], ["Zr", 0.4906, 0.1464, 0.659], ["Zr", 0.0472, 0.1876, 0.6618], ["O", 0.3026, 0.1603, 0.7315], ["O", 0.6753, 0.0098, 0.7968], ["Nb", 0.9597, 0.8246, 0.9405], ["Nb", 0.4316, 0.1012, 0.868], ["Zr", 0.8552, 0.3398, 0.6618], ["O", 0.3151, 0.6288, 0.8511], ["O", 0.7924, 0.0085, 0.9097], ["O", 0.2752, 0.2749, 0.9102], ["O", 0.3302, 0.6505, 0.6351], ["O", 0.2325, 0.7299, 0.9019], ["O", 0.4919, 0.5321, 0.9624], ["O", 0.1698, 0.3478, 0.6355], ["O", 0.5561, 0.273, 0.8821], ["Zr", 0.7993, 0.9698, 0.7729], ["Nb", 0.8172, 0.7035, 0.7307], ["O", 0.8985, 0.8845, 0.7443], ["O", 0.8575, 0.5201, 0.6769], ["Nb", 0.2471, 0.661, 0.8155], ["Nb", 0.8543, 0.3538, 0.9379], ["Nb", 0.7136, 0.0412, 0.7021], ["O", 0.5161, 0.0236, 0.6347], ["O", 0.3181, 0.7252, 0.9629], ["O", 0.0187, 0.132, 0.87], ["O", 0.9824, 0.4829, 0.9626], ["O", 0.7708, 0.8165, 0.8064], ["O", 0.6802, 0.177, 0.9175], ["Zr", 0.8795, 0.1777, 0.8826], ["Zr", 0.1383, 0.6525, 0.7418], ["Nb", 0.6207, 0.7031, 0.8293], ["O", 0.998, 0.0131, 0.6365], ["O", 0.0262, 0.8467, 0.6852], ["O", 0.6854, 0.1873, 0.6849], ["Zr", 0.8348, 0.8518, 0.6606], ["Nb", 0.6713, 0.0056, 0.9367], ["O", 0.3794, 0.5801, 0.9078], ["O", 0.3701, 0.0474, 0.9088], ["O", 0.8129, 0.1726, 0.9614], ["O", 0.0935, 0.655, 0.8362], ["O", 0.1739, 0.1643, 0.6893], ["O", 0.8637, 0.027, 0.6831], ["O", 0.4005, 0.4432, 0.7393], ["O", 0.4016, 0.8263, 0.8083], ["O", 0.7287, 0.1093, 0.8528], ["Zr", 0.1565, 0.1025, 0.8896], ["O", 0.8064, 0.7099, 0.909], ["O", 0.0161, 0.3385, 0.6813], ["O", 0.8521, 0.6859, 0.6385], ["O", 0.9696, 0.3694, 0.8588], ["O", 0.3096, 0.4477, 0.6866], ["O", 0.4995, 0.8711, 0.9152], ["Nb", 0.2025, 0.9953, 0.7105], ["O", 0.6976, 0.835, 0.6348], ["O", 0.337, 0.0135, 0.6864], ["O", 0.8105, 0.4639, 0.9117], ["O", 0.1835, 0.4677, 0.8004], ["O", 0.5113, 0.3475, 0.688], ["O", 0.3774, 0.2153, 0.9586], ["O", 0.9671, 0.3218, 0.9138], ["Nb", 0.3581, 0.4386, 0.9344], ["O", 0.6758, 0.3399, 0.6386], ["O", 0.143, 0.8007, 0.6354], ["O", 0.9662, 0.1716, 0.7812], ["Zr", 0.3176, 0.8625, 0.938], ["O", 0.5511, 0.5166, 0.6345], ["O", 0.6296, 0.5945, 0.8581], ["O", 0.0211, 0.513, 0.6378], ["O", 0.6648, 0.8782, 0.963], ["O", 0.1967, 0.8609, 0.7334], ["Nb", 0.5766, 0.9939, 0.8302], ["O", 0.7725, 0.0756, 0.7391], ["O", 0.5101, 0.1196, 0.8292], ["O", 0.0322, 0.4307, 0.7465], ["O", 0.7359, 0.6843, 0.691], ["O", 0.6166, 0.8084, 0.7538], ["O", 0.1427, 0.6719, 0.7818], ["O", 0.3671, 0.1782, 0.6351], ["Nb", 0.7063, 0.536, 0.8935], ["O", 0.2068, 0.3783, 0.959], ["O", 0.149, 0.6514, 0.6873], ["O", 0.9639, 0.9675, 0.9606], ["Nb", 0.927, 0.4813, 0.8397], ["O", 0.8835, 0.3919, 0.8025], ["O", 0.1381, 0.8451, 0.9585], ["Nb", 0.033, 0.6957, 0.665], ["Nb", 0.3814, 0.7319, 0.8862], ["O", 0.5662, 0.8808, 0.6971], ["O", 0.548, 0.4389, 0.9171], ["Nb", 0.4789, 0.6302, 0.7589], ["O", 0.6771, 0.331, 0.9606], ["O", 0.868, 0.2012, 0.6356], ["O", 0.4312, 0.9196, 0.8642], ["O", 0.4787, 0.6111, 0.7994], ["O", 0.9375, 0.6347, 0.7337], ["O", 0.0671, 0.9159, 0.9073], ["O", 0.5871, 0.8239, 0.8493], ["Nb", 0.3527, 0.3297, 0.708], ["Zr", 0.5208, 0.2345, 0.9302], ["O", 0.3303, 0.6476, 0.7455], ["Zr", 0.6662, 0.5077, 0.6633], ["Zr", 0.2099, 0.5245, 0.6632], ["O", 0.27, 0.099, 0.8569], ["O", 0.7982, 0.5091, 0.8571]]}, "structure_after_r2scan": {"lattice_angstrom": [[9.567, 5.524, 0.0], [-9.567, 5.524, 0.0], [0.0, 0.0, 46.973]], "sites_fractional": [["Ga", 0.005, 0.5005, 0.5975], ["Ga", 0.1668, 0.8299, 0.597], ["Ga", 0.0, 0.9994, 0.5969], ["Ga", 0.1695, 0.3346, 0.5963], ["Ga", 0.3359, 0.6653, 0.5975], ["Ga", 0.3353, 0.1651, 0.5974], ["Ga", 0.5039, 0.5, 0.597], ["Ga", 0.6674, 0.8316, 0.5968], ["Ga", 0.5007, 0.9975, 0.5967], ["Ga", 0.665, 0.3305, 0.5974], ["Ga", 0.8343, 0.6669, 0.5978], ["Ga", 0.8357, 0.1666, 0.5968], ["N", 0.169, 0.6653, 0.5834], ["N", 0.3319, 0.9961, 0.5836], ["N", 0.1679, 0.1656, 0.5842], ["N", 0.3373, 0.4991, 0.5835], ["N", 0.5012, 0.8313, 0.5838], ["N", 0.5016, 0.3319, 0.5833], ["N", 0.6702, 0.6666, 0.5831], ["N", 0.8341, 0.0, 0.5834], ["N", 0.6687, 0.1669, 0.5837], ["N", 0.835, 0.4992, 0.5851], ["N", 0.0006, 0.8329, 0.584], ["N", 0.0024, 0.3346, 0.5832], ["Ga", 0.1671, 0.6664, 0.542], ["Ga", 0.333, 0.9994, 0.5422], ["Ga", 0.167, 0.1665, 0.5422], ["Ga", 0.3341, 0.5001, 0.5421], ["Ga", 0.5001, 0.8329, 0.5422], ["Ga", 0.5003, 0.3332, 0.5421], ["Ga", 0.6673, 0.6667, 0.542], ["Ga", 0.8333, 0.0001, 0.542], ["Ga", 0.667, 0.1669, 0.5421], ["Ga", 0.8335, 0.4999, 0.5426], ["Ga", 0.9999, 0.8332, 0.5422], ["Ga", 0.0003, 0.3337, 0.5419], ["N", 0.0, 0.5, 0.5284], ["N", 0.1667, 0.8333, 0.5284], ["N", 0.0, 0.0, 0.5284], ["N", 0.1667, 0.3333, 0.5284], ["N", 0.3333, 0.6667, 0.5284], ["N", 0.3333, 0.1667, 0.5284], ["N", 0.5, 0.5, 0.5284], ["N", 0.6667, 0.8333, 0.5284], ["N", 0.5, 0.0, 0.5284], ["N", 0.6667, 0.3333, 0.5284], ["N", 0.8333, 0.6667, 0.5284], ["N", 0.8333, 0.1667, 0.5284], ["Ga", 0.0, 0.5, 0.4867], ["Ga", 0.1667, 0.8333, 0.4867], ["Ga", 0.0, 0.0, 0.4867], ["Ga", 0.1667, 0.3333, 0.4867], ["Ga", 0.3333, 0.6667, 0.4867], ["Ga", 0.3333, 0.1667, 0.4867], ["Ga", 0.5, 0.5, 0.4867], ["Ga", 0.6667, 0.8333, 0.4867], ["Ga", 0.5, 0.0, 0.4867], ["Ga", 0.6667, 0.3333, 0.4867], ["Ga", 0.8333, 0.6667, 0.4867], ["Ga", 0.8333, 0.1667, 0.4867], ["N", 0.1667, 0.6667, 0.4731], ["N", 0.3333, 1.0, 0.4731], ["N", 0.1667, 0.1667, 0.4731], ["N", 0.3333, 0.5, 0.4731], ["N", 0.5, 0.8333, 0.4731], ["N", 0.5, 0.3333, 0.4731], ["N", 0.6667, 0.6667, 0.4731], ["N", 0.8333, 1.0, 0.4731], ["N", 0.6667, 0.1667, 0.4731], ["N", 0.8333, 0.5, 0.4731], ["N", 0.0, 0.8333, 0.4731], ["N", 1.0, 0.3333, 0.4731], ["Ga", 0.1667, 0.6667, 0.4314], ["Ga", 0.3333, 1.0, 0.4314], ["Ga", 0.1667, 0.1667, 0.4314], ["Ga", 0.3333, 0.5, 0.4314], ["Ga", 0.5, 0.8333, 0.4314], ["Ga", 0.5, 0.3333, 0.4314], ["Ga", 0.6667, 0.6667, 0.4314], ["Ga", 0.8333, 1.0, 0.4314], ["Ga", 0.6667, 0.1667, 0.4314], ["Ga", 0.8333, 0.5, 0.4314], ["Ga", 0.0, 0.8333, 0.4314], ["Ga", 1.0, 0.3333, 0.4314], ["N", 0.0, 0.5, 0.4178], ["N", 0.1667, 0.8333, 0.4178], ["N", 0.0, 0.0, 0.4178], ["N", 0.1667, 0.3333, 0.4178], ["N", 0.3333, 0.6667, 0.4178], ["N", 0.3333, 0.1667, 0.4178], ["N", 0.5, 0.5, 0.4178], ["N", 0.6667, 0.8333, 0.4178], ["N", 0.5, 0.0, 0.4178], ["N", 0.6667, 0.3333, 0.4178], ["N", 0.8333, 0.6667, 0.4178], ["N", 0.8333, 0.1667, 0.4178], ["Ga", 0.0, 0.5, 0.3761], ["Ga", 0.1667, 0.8333, 0.3761], ["Ga", 0.0, 0.0, 0.3761], ["Ga", 0.1667, 0.3333, 0.3761], ["Ga", 0.3333, 0.6667, 0.3761], ["Ga", 0.3333, 0.1667, 0.3761], ["Ga", 0.5, 0.5, 0.3761], ["Ga", 0.6667, 0.8333, 0.3761], ["Ga", 0.5, 0.0, 0.3761], ["Ga", 0.6667, 0.3333, 0.3761], ["Ga", 0.8333, 0.6667, 0.3761], ["Ga", 0.8333, 0.1667, 0.3761], ["N", 0.1667, 0.6667, 0.3625], ["N", 0.3333, 1.0, 0.3625], ["N", 0.1667, 0.1667, 0.3625], ["N", 0.3333, 0.5, 0.3625], ["N", 0.5, 0.8333, 0.3625], ["N", 0.5, 0.3333, 0.3625], ["N", 0.6667, 0.6667, 0.3625], ["N", 0.8333, 1.0, 0.3625], ["N", 0.6667, 0.1667, 0.3625], ["N", 0.8333, 0.5, 0.3625], ["N", 0.0, 0.8333, 0.3625], ["N", 1.0, 0.3333, 0.3625], ["H", 0.3333, 1.0, 0.3408], ["H", 0.1667, 0.1667, 0.3408], ["H", 0.3333, 0.5, 0.3408], ["H", 0.5, 0.8333, 0.3408], ["H", 0.6667, 0.6667, 0.3408], ["H", 0.6667, 0.1667, 0.3408], ["H", 0.8333, 0.5, 0.3408], ["H", 0.0, 0.8333, 0.3408], ["H", 1.0, 0.3333, 0.3408], ["Ga", 0.9977, 0.499, 0.0012], ["Ga", 0.1601, 0.8316, 0.9998], ["Ga", 0.9963, 0.9989, 0.0004], ["Ga", 0.1698, 0.3383, 0.9983], ["Ga", 0.331, 0.6709, 0.0001], ["Ga", 0.3378, 0.1729, 0.9969], ["Ga", 0.4993, 0.5036, 0.0009], ["Ga", 0.6645, 0.8352, 0.0018], ["Ga", 0.4984, 0.0012, 0.9991], ["Ga", 0.6655, 0.3329, 0.9995], ["Ga", 0.8307, 0.6635, 0.0017], ["Ga", 0.8307, 0.1659, 0.0007], ["N", 0.1615, 0.6673, 0.014], ["N", 0.3298, 0.0011, 0.0118], ["N", 0.1674, 0.168, 0.0113], ["N", 0.3317, 0.5045, 0.0138], ["N", 0.4976, 0.8362, 0.0143], ["N", 0.501, 0.3365, 0.0134], ["N", 0.6667, 0.6693, 0.014], ["N", 0.8338, 0.0019, 0.0143], ["N", 0.6634, 0.1657, 0.0139], ["N", 0.8304, 0.4972, 0.0144], ["N", 0.9977, 0.8339, 0.0143], ["N", 0.0013, 0.3318, 0.0132], ["Ga", 0.166, 0.667, 0.0553], ["Ga", 0.3331, 0.0005, 0.0542], ["Ga", 0.1675, 0.1673, 0.0541], ["Ga", 0.3327, 0.5007, 0.0551], ["Ga", 0.4993, 0.834, 0.0553], ["Ga", 0.5003, 0.3334, 0.0548], ["Ga", 0.6666, 0.6669, 0.0555], ["Ga", 0.8337, 0.0006, 0.0555], ["Ga", 0.6658, 0.1663, 0.0551], ["Ga", 0.8325, 0.499, 0.0555], ["Ga", 0.0002, 0.8336, 0.0555], ["Ga", 0.0007, 0.3329, 0.0549], ["N", 0.0, 0.5, 0.0689], ["N", 0.1667, 0.8333, 0.0689], ["N", 0.0, 0.0, 0.0689], ["N", 0.1667, 0.3333, 0.0689], ["N", 0.3333, 0.6667, 0.0689], ["N", 0.3333, 0.1667, 0.0689], ["N", 0.5, 0.5, 0.0689], ["N", 0.6667, 0.8333, 0.0689], ["N", 0.5, 0.0, 0.0689], ["N", 0.6667, 0.3333, 0.0689], ["N", 0.8333, 0.6667, 0.0689], ["N", 0.8333, 0.1667, 0.0689], ["Ga", 0.0, 0.5, 0.1106], ["Ga", 0.1667, 0.8333, 0.1106], ["Ga", 0.0, 0.0, 0.1106], ["Ga", 0.1667, 0.3333, 0.1106], ["Ga", 0.3333, 0.6667, 0.1106], ["Ga", 0.3333, 0.1667, 0.1106], ["Ga", 0.5, 0.5, 0.1106], ["Ga", 0.6667, 0.8333, 0.1106], ["Ga", 0.5, 0.0, 0.1106], ["Ga", 0.6667, 0.3333, 0.1106], ["Ga", 0.8333, 0.6667, 0.1106], ["Ga", 0.8333, 0.1667, 0.1106], ["N", 0.1667, 0.6667, 0.1242], ["N", 0.3333, 1.0, 0.1242], ["N", 0.1667, 0.1667, 0.1242], ["N", 0.3333, 0.5, 0.1242], ["N", 0.5, 0.8333, 0.1242], ["N", 0.5, 0.3333, 0.1242], ["N", 0.6667, 0.6667, 0.1242], ["N", 0.8333, 1.0, 0.1242], ["N", 0.6667, 0.1667, 0.1242], ["N", 0.8333, 0.5, 0.1242], ["N", 0.0, 0.8333, 0.1242], ["N", 1.0, 0.3333, 0.1242], ["Ga", 0.1667, 0.6667, 0.1659], ["Ga", 0.3333, 1.0, 0.1659], ["Ga", 0.1667, 0.1667, 0.1659], ["Ga", 0.3333, 0.5, 0.1659], ["Ga", 0.5, 0.8333, 0.1659], ["Ga", 0.5, 0.3333, 0.1659], ["Ga", 0.6667, 0.6667, 0.1659], ["Ga", 0.8333, 1.0, 0.1659], ["Ga", 0.6667, 0.1667, 0.1659], ["Ga", 0.8333, 0.5, 0.1659], ["Ga", 0.0, 0.8333, 0.1659], ["Ga", 1.0, 0.3333, 0.1659], ["N", 0.0, 0.5, 0.1795], ["N", 0.1667, 0.8333, 0.1795], ["N", 0.0, 0.0, 0.1795], ["N", 0.1667, 0.3333, 0.1795], ["N", 0.3333, 0.6667, 0.1795], ["N", 0.3333, 0.1667, 0.1795], ["N", 0.5, 0.5, 0.1795], ["N", 0.6667, 0.8333, 0.1795], ["N", 0.5, 0.0, 0.1795], ["N", 0.6667, 0.3333, 0.1795], ["N", 0.8333, 0.6667, 0.1795], ["N", 0.8333, 0.1667, 0.1795], ["Ga", 0.0, 0.5, 0.2212], ["Ga", 0.1667, 0.8333, 0.2212], ["Ga", 0.0, 0.0, 0.2212], ["Ga", 0.1667, 0.3333, 0.2212], ["Ga", 0.3333, 0.6667, 0.2212], ["Ga", 0.3333, 0.1667, 0.2212], ["Ga", 0.5, 0.5, 0.2212], ["Ga", 0.6667, 0.8333, 0.2212], ["Ga", 0.5, 0.0, 0.2212], ["Ga", 0.6667, 0.3333, 0.2212], ["Ga", 0.8333, 0.6667, 0.2212], ["Ga", 0.8333, 0.1667, 0.2212], ["N", 0.1667, 0.6667, 0.2348], ["N", 0.3333, 1.0, 0.2348], ["N", 0.1667, 0.1667, 0.2348], ["N", 0.3333, 0.5, 0.2348], ["N", 0.5, 0.8333, 0.2348], ["N", 0.5, 0.3333, 0.2348], ["N", 0.6667, 0.6667, 0.2348], ["N", 0.8333, 1.0, 0.2348], ["N", 0.6667, 0.1667, 0.2348], ["N", 0.8333, 0.5, 0.2348], ["N", 0.0, 0.8333, 0.2348], ["N", 1.0, 0.3333, 0.2348], ["H", 0.3333, 1.0, 0.2565], ["H", 0.1667, 0.1667, 0.2565], ["H", 0.3333, 0.5, 0.2565], ["H", 0.5, 0.8333, 0.2565], ["H", 0.6667, 0.6667, 0.2565], ["H", 0.6667, 0.1667, 0.2565], ["H", 0.8333, 0.5, 0.2565], ["H", 0.0, 0.8333, 0.2565], ["H", 1.0, 0.3333, 0.2565], ["O", 0.4912, 0.0085, 0.9587], ["O", 0.8473, 0.6601, 0.9629], ["O", 0.6506, 0.5745, 0.7503], ["Nb", 0.0006, 0.3297, 0.7811], ["Zr", 0.4782, 0.129, 0.6594], ["Zr", 0.0358, 0.1724, 0.6623], ["O", 0.2825, 0.1377, 0.7319], ["O", 0.6676, 0.9804, 0.798], ["Nb", 0.9607, 0.8153, 0.9407], ["Nb", 0.4245, 0.0798, 0.8679], ["Zr", 0.8423, 0.3239, 0.662], ["O", 0.303, 0.6018, 0.8514], ["O", 0.794, 0.9929, 0.9113], ["O", 0.2717, 0.2541, 0.9103], ["O", 0.321, 0.6389, 0.6358], ["O", 0.2305, 0.7071, 0.9025], ["O", 0.4904, 0.5169, 0.9625], ["O", 0.1589, 0.3335, 0.6358], ["O", 0.5483, 0.2515, 0.8823], ["Zr", 0.7901, 0.9437, 0.7729], ["Nb", 0.8073, 0.6783, 0.73], ["O", 0.8874, 0.8572, 0.7446], ["O", 0.8454, 0.5043, 0.6774], ["Nb", 0.2376, 0.6318, 0.8155], ["Nb", 0.8521, 0.3378, 0.9377], ["Nb", 0.7024, 0.0251, 0.7027], ["O", 0.5068, 0.0088, 0.6351], ["O", 0.3162, 0.7125, 0.9632], ["O", 0.0113, 0.1148, 0.8698], ["O", 0.9761, 0.4678, 0.9628], ["O", 0.7618, 0.7912, 0.8072], ["O", 0.6784, 0.1603, 0.9173], ["Zr", 0.8709, 0.1578, 0.883], ["Zr", 0.1276, 0.6293, 0.7422], ["Nb", 0.6091, 0.6781, 0.8291], ["O", 0.9875, 0.9982, 0.6369], ["O", 0.012, 0.8217, 0.6868], ["O", 0.6747, 0.1727, 0.6854], ["Zr", 0.8231, 0.8356, 0.6605], ["Nb", 0.6661, 0.9886, 0.9367], ["O", 0.3789, 0.5614, 0.9082], ["O", 0.3659, 0.0283, 0.909], ["O", 0.8082, 0.1588, 0.9616], ["O", 0.0855, 0.6278, 0.8364], ["O", 0.1593, 0.1416, 0.6892], ["O", 0.8524, 0.0089, 0.6837], ["O", 0.389, 0.4183, 0.7392], ["O", 0.3907, 0.7995, 0.8091], ["O", 0.7114, 0.0751, 0.8548], ["Zr", 0.1502, 0.0857, 0.8888], ["O", 0.8037, 0.6913, 0.9089], ["O", 0.0025, 0.322, 0.6816], ["O", 0.8427, 0.6714, 0.6387], ["O", 0.9479, 0.3449, 0.8589], ["O", 0.2923, 0.425, 0.6872], ["O", 0.4971, 0.8522, 0.9151], ["Nb", 0.1886, 0.9717, 0.7107], ["O", 0.686, 0.8225, 0.6353], ["O", 0.3273, 0.9955, 0.687], ["O", 0.8066, 0.445, 0.9111], ["O", 0.1669, 0.4361, 0.8011], ["O", 0.4991, 0.3281, 0.688], ["O", 0.3774, 0.2092, 0.9586], ["O", 0.9647, 0.3014, 0.9144], ["Nb", 0.3576, 0.4182, 0.9348], ["O", 0.6657, 0.3264, 0.6387], ["O", 0.1343, 0.79, 0.6358], ["O", 0.9569, 0.1451, 0.7806], ["Zr", 0.314, 0.8442, 0.9373], ["O", 0.5387, 0.5048, 0.6351], ["O", 0.6203, 0.5744, 0.8584], ["O", 0.0106, 0.5009, 0.6381], ["O", 0.6614, 0.8663, 0.9638], ["O", 0.1856, 0.84, 0.7339], ["Nb", 0.5646, 0.9672, 0.8305], ["O", 0.7577, 0.0526, 0.7399], ["O", 0.5038, 0.0973, 0.8293], ["O", 0.026, 0.4079, 0.7457], ["O", 0.7224, 0.666, 0.6907], ["O", 0.6073, 0.7832, 0.754], ["O", 0.13, 0.645, 0.7821], ["O", 0.3566, 0.1646, 0.6357], ["Nb", 0.7038, 0.5195, 0.8932], ["O", 0.2071, 0.3628, 0.9592], ["O", 0.1372, 0.6334, 0.6873], ["O", 0.9695, 0.9602, 0.9608], ["Nb", 0.9143, 0.4585, 0.838], ["O", 0.8708, 0.3624, 0.8015], ["O", 0.1377, 0.833, 0.9587], ["Nb", 0.0226, 0.6773, 0.6645], ["Nb", 0.3782, 0.7083, 0.8861], ["O", 0.5528, 0.8663, 0.6988], ["O", 0.5467, 0.4219, 0.9173], ["Nb", 0.4693, 0.6049, 0.7589], ["O", 0.6734, 0.3156, 0.9603], ["O", 0.8579, 0.187, 0.6358], ["O", 0.4196, 0.8964, 0.8645], ["O", 0.4652, 0.5847, 0.7993], ["O", 0.9264, 0.6096, 0.7352], ["O", 0.0644, 0.8998, 0.907], ["O", 0.5717, 0.7948, 0.8503], ["Nb", 0.3373, 0.3056, 0.7078], ["Zr", 0.5168, 0.217, 0.93], ["O", 0.3199, 0.6235, 0.7471], ["Zr", 0.6524, 0.4903, 0.6632], ["Zr", 0.2002, 0.5086, 0.6631], ["O", 0.2632, 0.0772, 0.8568], ["O", 0.7902, 0.4915, 0.856]]}, "definitions": "The barrier for holes is the channel's valence edge less the insulator's, and that for electrons is the insulator's conduction edge less the channel's. By our own rule, the glass's valence edge passes over one filled level for every 20 anions, which in oxides usually puts it 0.2 to 0.7 eV under the highest, and with nitrogen can put it further. Its conduction edge passes over up to as many empty levels that are spread over fewer than ten atoms.", "run_times": ["r²SCAN and HSE06 on the channel's crystal (4 atoms): 11 s on 16 vCPUs (Intel Xeon).", "melt, quench and vibrations of the glass with PET-MAD, 6 runs (99 atoms): 1,714 to 1,851 s each on 4 vCPUs (AMD EPYC).", "r²SCAN relaxation of the glass in the DFT code, 6 runs (99 atoms): 218 to 491 s each on 16 vCPUs (Intel Xeon).", "levels of the glass in the DFT code, once with HSE06 and twice with dielectric-dependent PBE0, 6 runs (99 atoms): 232 to 501 s each on 16 vCPUs (AMD EPYC, Intel Xeon).", "melt and quench of the insulator on the channel with PET-MAD, 10 runs (276 atoms): 976 to 2,521 s each on 16 vCPUs (AMD EPYC, Intel Xeon).", "r²SCAN relaxation of the stack in the DFT code, 10 runs (366 atoms): 465 to 1,116 s each on 16 vCPUs (Intel Xeon)."]}